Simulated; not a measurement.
{"formula": "Zr5Ru", "space_group": "C2/m", "property": "orbital make-up of the electronic states", "method": {"name": "r²SCAN, with Löwdin's projections of the states", "program": "our DFT code", "known_error": "In our tests on 61 crystals, our DFT code and VASP agreed within 0.05 eV on a centre and 1 point on a share nine times in ten, but another choice of orbitals often changes a share by 10 to 60% of itself, and typically moves a centre by 0.1 eV, or by 0.3 for an early metal's d and 0.7 for a metal's p."}, "notes": ["Our DFT code projects the states on free atoms' orbitals, made orthogonal by Löwdin's method, and our own script averages over energy, so counts and shares are approximate.", "A shell's centre is the mean energy of the middle 80% of its filled states, over all its element's atoms, and its marks are the means around their 10% and 90% points. Its count includes its share of the bonds, so a formally empty shell has one too.", "Energies are from the Fermi level, and states are counted down to −12 eV, or −17 for Zr 4d. A shell may have gaps between its marks, so its centre is a mean and needn't be a level. Weight in a distant band can pull a mark far out, and the centre too.", "Densities of states are of both spins, and are converged to about 5%, except beside narrow peaks and in dips. Those at the Fermi level are averaged over about 0.1 eV, so beside a steep edge they take in its tail.", "The rest of the states lies in shells that aren't named, such as most elements' outer s, or in no orbital, as between the atoms. Most metals' empty p shells aren't projected on, so their neighbours' counts and shares take in part of that weight."], "structure": {"cell": {"a": 11.007, "b": 3.319, "c": 7.403, "beta": 109.71}, "sites": [["Zr", "2a", 0, 0, 0], ["Zr", "4i", 0.3304, 0, 0.1873], ["Zr", "4i", 0.3567, 0, 0.6416], ["Ru", "2c", 0, 0, 0.5]], "relaxed_in": "r²SCAN", "starting_structure": "a calculated one from the Alexandria database"}, "values": {"filled_shells": {"Zr 4d": {"electrons_per_atom": 3.1, "centre_eV": -1.6, "lower_mark_eV": -3.3, "upper_mark_eV": -0.3}, "Ru 4d": {"electrons_per_atom": 7.4, "centre_eV": -2.63, "lower_mark_eV": -3.6, "upper_mark_eV": -1.3}}, "states_at_the_fermi_level_per_eV_per_atom": 1.16, "mean_states_per_eV_per_atom_in_ranges_from_the_fermi_level": {"−1.5 to 0 eV": 1.04, "−0.3 to 0 eV": 1.12, "0 to 0.3 eV": 1.12, "0 to 1.5 eV": 1.06}, "shares_at_the_fermi_level_percent": {"Zr 4d": 78, "Ru 4d": 7, "the rest": 14}, "states_at_the_fermi_level_per_eV_per_atom_of_its_element": {"Zr 4d": 1.09, "Ru 4d": 0.49}}, "ground_state": {"method": "r²SCAN", "program": "our DFT code", "energy_above_hull_meV_per_atom": 46, "magnetic_order": "none"}, "notes_on_the_results": {"notes": ["Within 1.5 eV of the Fermi level the density of states, per eV and atom and averaged over about 0.1 eV, is highest (1.33) at +1.40 eV. Within 1.5 eV of the Fermi level it is lowest (0.87) at +0.80 eV."]}, "run_times": {"this_property": ["Our DFT code, r²SCAN single point with density of states (6 atoms, 605 k-points, 4,410-point k-mesh for the density of states): 30 s on 16 vCPUs (AMD EPYC)."]}}